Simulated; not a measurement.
{"formula": "Sb2S3", "space_group": "Pnma", "property": "a dopant's or impurity's charge states, levels and formation energy", "of": {"defect": "Te on S's site", "site": ["S", "4c", 0.2047, 0.25, 0.3092]}, "series": ["Guests on S's site in Sb2S3 (Pnma)", "Te on S's site in different crystals"], "results": {"r²SCAN+rVV10": {"method": {"name": "r²SCAN+rVV10 supercell at one k-point, searched from several starting structures in PBEsol, corrected for its size, and set against HSE06's band edges, with the energies of the states that are stable or nearly so from a larger supercell of 120 atoms at four k-points", "program": "VASP 6.6.1 for the supercells and the alignment of the band edges, and our DFT code for the host's permittivities, gap in HSE06 and competing phases, with our own scripts for the search, the relaxations and the size correction", "known_error": "As it's run here, against 16 measured levels of s and p elements on a site (12 in Si or Ge), this method was 0.09 eV off on average, or 7% of the gap (34% at worst), where guessing mid-gap is 31% off. That passed our mark. It gave no value for 2 more. The tests of the method as it's run here weren't blind: the calculation, and our rules for which values count, were refined after results on those cases had been seen, though nothing was fitted to them. Formation energies were checked only for 8 interstitial 3d metals in Si, and were 0.43 eV (16%) from measured ones on average, and mostly too low.", "formation_energies": "They are VASP's, all raised by 0.02 eV, which is our DFT code's difference from it on single points at a charge of 0, each with its own elements. That is because VASP's PAW files here are lighter."}, "values": {"host_band_gap_in_HSE06_eV": 1.83, "stable_charges": [2, 0, -2], "further_charges_may_be_stable": true, "transition_levels": [{"charges": "+2/0", "above_valence_band_eV": 0.48, "below_conduction_band_eV": 1.35}, {"charges": "0/-2", "above_valence_band_eV": 1.53, "below_conduction_band_eV": 0.3}], "formation_energy_with_fermi_level_at_valence_band_top_eV": {"+2": -0.66, "+1": 0.3, "0": 0.29, "-2": 3.35}, "formation_energy_with_fermi_level_in_mid_gap_eV": 0.29, "growth_for_these_energies": {"favours_the_defect": "most", "chemical_potentials_from_elements_at_0_K_eV": {"Te": -0.22, "S": -0.53}, "in_equilibrium_with": ["solid Sb₂Te₃ from the Materials Project"]}}, "bader_charges": {"method": "Bader's partition of r²SCAN+rVV10's density in our DFT code, on VASP's structures and spins, in units of e. They are usually much smaller than formal charges.", "by_the_cell's_charge": {"+2": {"guest": 0.1, "atom_that_it_replaces": -0.83, "nearest_neighbours": [{"element": "Sb", "count": 1, "mean_charge": 1.19, "in_the_perfect_crystal": 1.29}, {"element": "S", "count": 1, "mean_charge": -0.69, "in_the_perfect_crystal": -0.86}]}, "0": {"guest": -0.35, "atom_that_it_replaces": -0.83, "nearest_neighbours": [{"element": "Sb", "count": 3, "mean_charge": 1.14, "in_the_perfect_crystal": 1.28}, {"element": "S", "count": 1, "mean_charge": -0.86, "in_the_perfect_crystal": -0.86}]}, "−2": {"guest": -0.39, "atom_that_it_replaces": -0.83, "nearest_neighbours": [{"element": "Sb", "count": 3, "mean_charge": 0.97, "in_the_perfect_crystal": 1.28}]}}}, "second_code": {"method": "Our DFT code repeated the stable states in r²SCAN+rVV10 as single points on VASP's structures and spins, with its own PAW files and its own energies of the elements. It then searched each for a lower electronic state, with the spin free and the atoms held. The structures, the band edges, any change in a larger supercell and any hydrogen-like estimate are taken from the first calculation, so those aren't checked.", "levels_above_valence_band": {"(+2/0)": {"VASP_eV": 0.48, "dft_eV": 0.48, "difference_as_percent_of_the_gap": 0.3}}, "formation_energy_from_the_elements_in_mid_gap": {"VASP_eV": 0.59, "dft_eV": 0.6, "difference_as_percent": 2.9}, "search_by_charge": {"+2": "It found no state more than 0.05 eV lower.", "0": "It found no state more than 0.05 eV lower.", "−2": "It found no state more than 0.05 eV lower."}}}, "HSE06": {"method": {"name": "HSE06 supercell at one k-point, with the atoms relaxed from where r²SCAN+rVV10 left them after a search in PBEsol, and corrected for its size, with r²SCAN+rVV10's changes of energy in a larger supercell of 120 atoms at four k-points", "program": "Our DFT code, after the semilocal runs in VASP 6.6.1, with our own scripts for the search, the relaxations and the size correction", "known_error": "As it's run here, against 18 measured levels of s and p elements on a site (13 in Si or Ge), this method was 0.08 eV off on average, or 9% of the gap (36% at worst), and mostly too high, where guessing mid-gap is 32% off. That passed our mark. The tests of the method as it's run here weren't blind: the calculation, and our rules for which values count, were refined after results on those cases had been seen, though nothing was fitted to them."}, "values": {"host_band_gap_eV": 1.84, "stable_charges": null, "transition_levels": [{"charges": "+2/0", "above_valence_band_eV": null, "below_conduction_band_eV": null}, {"charges": "0/-2", "above_valence_band_eV": null, "below_conduction_band_eV": null}]}}, "DD-RSH-CAM": {"method": {"name": "DD-RSH-CAM supercell at one k-point, with the atoms relaxed from where r²SCAN+rVV10 left them after a search in PBEsol, and corrected for its size, with r²SCAN+rVV10's changes of energy in a larger supercell of 120 atoms at four k-points", "program": "Our DFT code, after the semilocal runs in VASP 6.6.1, with our own scripts for the search, the relaxations and the size correction", "known_error": "As it's run here, against 16 measured levels of s and p elements on a site (13 in Si or Ge), this method was 0.10 eV off on average, or 10% of the gap (42% at worst), and mostly too high, where guessing mid-gap is 31% off. That passed our mark. It gave no value for 2 more. The tests of the method as it's run here weren't blind: the calculation, and our rules for which values count, were refined after results on those cases had been seen, though nothing was fitted to them."}, "values": {"host_band_gap_eV": 1.81, "stable_charges": null, "transition_levels": [{"charges": "+2/0", "above_valence_band_eV": null, "below_conduction_band_eV": null}, {"charges": "0/-2", "above_valence_band_eV": null, "below_conduction_band_eV": null}]}}}, "agreement": "This defect has settled charges or levels only in r²SCAN+rVV10, so no other functional confirms them.", "formation_energy_from_the_elements_in_mid_gap": {"about": "The guest comes from its element at 0 K, and any atom that it replaces returns to its own, so no compound limits their chemical potentials. The Fermi level is in the middle of HSE06's gap, and each method has its own lowest charge there. The elements have r²SCAN's structures and magnetic orders in each method, but for weak moments and moves worth under 0.05 eV, and any change that r²SCAN found in a larger supercell is added in each. Unless it's noted otherwise, the r²SCAN and rev-vdW-DF2 values are VASP's, shifted by our DFT code's difference from it on single points in r²SCAN. The HSE06 value comes from the same code and supercells as its levels, with no dispersion forces. The rev-vdW-DF2 value comes from single points in VASP on r²SCAN's structures and spins, at each charge within 0.5 eV of the lowest in r²SCAN. HSE06's and rev-vdW-DF2's formation energies haven't been checked against measurements.", "r²SCAN+rVV10": {"program": "VASP, shifted towards our DFT code", "charge": 0, "energy_eV": 0.6}, "HSE06": {"no_value": "It isn't settled in this method."}, "rev-vdW-DF2": {"program": "VASP, shifted towards our DFT code", "charge": 0, "energy_eV": 0.56}, "agreement": {"on_the_sign": "they agree", "spread_eV": 0.04, "spread_as_percent_of_the_mean_size": 7}}, "explaining_quantities": {"about": "These are for the first supercell, and the charges that came out stable, except those whose energy is only an estimate. Each functional relaxes from the last one's structure, and stops once it's predicted to gain under 8 meV more (16 in r²SCAN, after its first step), so distances may be a few hundredths of an Å off its own minimum, or still the last one's. One k-point can split bonds that should be equal, by as much as 6% for a soft centre in a narrow gap, and so a splitting of that size doesn't show a real distortion. A guest's move off its site may be false too. Orbitals are Kohn–Sham ones at the supercell's one k-point, which misses the band edges, and count from that functional's own valence-band top with no correction for the cell's charge, so they aren't transition levels. The nearest atoms needn't all be bonded.", "host_band_edges_on_r²SCAN+rVV10's_structure_with_the_mean_potentials_aligned": {"r²SCAN+rVV10": {"valence_band_top_eV": 0.0, "conduction_band_bottom_eV": 1.45}, "HSE06": {"valence_band_top_eV": -0.23, "conduction_band_bottom_eV": 1.6}}, "host_static_permittivity_in_r²SCAN_principal_values": [11.1, 76.5, 126.2], "r²SCAN+rVV10": {"moments_and_shares": "within VASP's atomic spheres", "nearest_atoms_of_the_replaced_atom_Å": {"Sb": [2.53, 2.68, 2.68]}, "by_charge": {"+2": {"nearest_atoms_Å": {"S": [2.5], "Sb": [2.97, 3.19]}, "guest_off_its_site_Å": 0.55, "largest_move_of_a_host_atom_Å": 0.67, "the_cell's_moment_μB": 0, "highest_filled_orbital": {"eV": -0.08, "percent_on_the_guest": 3}, "lowest_empty_orbital": {"eV": 1.28, "percent_on_the_guest": 25}}, "0": {"no_atom_moved_in_this_functional": true, "nearest_atoms_Å": {"Sb": [2.87, 2.95, 2.96, 3.5], "S": [3.46, 3.57]}, "guest_off_its_site_Å": 0.34, "largest_move_of_a_host_atom_Å": 0.2, "the_cell's_moment_μB": 0, "highest_filled_orbital": {"eV": -0.01, "percent_on_the_guest": 15}, "lowest_empty_orbital": {"eV": 1.74, "percent_on_the_guest": 1}}, "-2": {"nearest_atoms_Å": {"Sb": [2.84, 2.87, 3.43, 3.49], "S": [3.55]}, "guest_off_its_site_Å": 0.29, "largest_move_of_a_host_atom_Å": 0.98, "the_cell's_moment_μB": 0, "highest_filled_orbital": {"eV": 0.49, "percent_on_the_guest": 13}, "lowest_empty_orbital": {"eV": 1.72, "percent_on_the_guest": 1}}}}, "HSE06": {"moments_and_shares": "Hirshfeld's and Voronoi's, in our DFT code", "nearest_atoms_of_the_replaced_atom_Å": {"Sb": [2.51, 2.67, 2.67]}, "by_charge": {"+2": {"is_settled": false, "nearest_atoms_Å": {"S": [2.46], "Sb": [2.92, 3.25]}, "guest_off_its_site_Å": 0.56, "largest_move_of_a_host_atom_Å": 0.73, "the_cell's_moment_μB": 0, "highest_filled_orbital": {"eV": -0.1, "percent_on_the_guest": 5}, "lowest_empty_orbital": {"eV": 1.91, "percent_on_the_guest": 18}}, "0": {"is_settled": false, "nearest_atoms_Å": {"Sb": [2.81, 2.91, 2.92], "S": [3.45]}, "guest_off_its_site_Å": 0.31, "largest_move_of_a_host_atom_Å": 0.18, "the_cell's_moment_μB": 0, "highest_filled_orbital": {"eV": -0.07, "percent_on_the_guest": 14}, "lowest_empty_orbital": {"eV": 2.16, "percent_on_the_guest": 1}}, "-2": {"is_settled": false, "nearest_atoms_Å": {"Sb": [2.84, 2.88, 3.41, 3.54], "S": [3.53]}, "guest_off_its_site_Å": 0.34, "largest_move_of_a_host_atom_Å": 1.0, "the_cell's_moment_μB": 0, "highest_filled_orbital": {"eV": 0.51, "percent_on_the_guest": 14}, "lowest_empty_orbital": {"eV": 2.2, "percent_on_the_guest": 1}}}}, "DD-RSH-CAM": {"moments_and_shares": "Hirshfeld's and Voronoi's, in our DFT code", "nearest_atoms_of_the_replaced_atom_Å": {"Sb": [2.51, 2.67, 2.67]}, "by_charge": {"+2": {"is_settled": false, "nearest_atoms_Å": {"S": [2.45], "Sb": [2.96, 3.19]}, "guest_off_its_site_Å": 0.59, "largest_move_of_a_host_atom_Å": 0.7, "the_cell's_moment_μB": 0, "highest_filled_orbital": {"eV": -0.12, "percent_on_the_guest": 5}, "lowest_empty_orbital": {"eV": 1.85, "percent_on_the_guest": 17}}, "0": {"is_settled": false, "nearest_atoms_Å": {"Sb": [2.83, 2.93, 2.94, 3.53], "S": [3.45]}, "guest_off_its_site_Å": 0.33, "largest_move_of_a_host_atom_Å": 0.19, "the_cell's_moment_μB": 0, "highest_filled_orbital": {"eV": -0.07, "percent_on_the_guest": 15}, "lowest_empty_orbital": {"eV": 2.14, "percent_on_the_guest": 1}}, "-2": {"is_settled": false, "nearest_atoms_Å": {"Sb": [2.86, 2.88, 3.41, 3.53], "S": [3.53]}, "guest_off_its_site_Å": 0.32, "largest_move_of_a_host_atom_Å": 0.98, "the_cell's_moment_μB": 0, "highest_filled_orbital": {"eV": 0.53, "percent_on_the_guest": 13}, "lowest_empty_orbital": {"eV": 2.19, "percent_on_the_guest": 1}}}}}, "structure": {"host": {"relaxed_in": "r²SCAN+rVV10", "relaxed_by": "our DFT code", "cell": {"a": 11.467, "b": 3.841, "c": 11.223}, "sites": [["Sb", "4c", 0.029, 0.25, 0.1735], ["Sb", "4c", 0.3524, 0.25, 0.9652], ["S", "4c", 0.0497, 0.25, 0.6223], ["S", "4c", 0.2047, 0.25, 0.3092], ["S", "4c", 0.3759, 0.25, 0.561]], "starting_structure": "a calculated one from the Materials Project"}, "defect_in_r²SCAN+rVV10": {"supercell_vectors_Å": [[0.0, 0.0, -11.223], [0.0, -11.467, 0.0], [-11.522, 0.0, 0.0]], "the_16_nearest_atoms_from_the_guest_by_charge_Å": {"+2": [["S", 1.24, -1.03, 1.92], ["Sb", 1.67, -0.95, -2.27], ["Sb", -0.54, -2.76, 1.51], ["Sb", -2.36, -1.11, -2.16], ["S", 1.58, 2.61, 1.76], ["S", -0.31, 1.63, -3.13], ["S", 3.55, -0.25, -0.44], ["Sb", -0.32, 3.54, -0.51], ["S", -2.33, -1.31, 2.47], ["S", 1.62, -3.2, -1.22], ["S", -2.24, 2.55, 1.74], ["Sb", -0.34, 1.47, 3.55], ["S", -2.27, -3.34, -1.14], ["S", -4.17, -0.34, -0.37], ["Sb", 3.58, -2.4, 0.82], ["S", -0.36, -2.09, -3.89]], "0": [["Sb", 0.04, -2.42, 1.54], ["Sb", -1.97, -0.96, -1.99], ["Sb", 2.0, -0.95, -1.97], ["S", 0.04, 1.7, -3.01], ["Sb", 0.01, 3.49, -0.34], ["S", -1.92, -1.29, 2.72], ["S", 2.0, -1.29, 2.71], ["S", -1.89, 2.53, 1.93], ["S", 1.93, 2.53, 1.93], ["S", -1.91, -3.2, -0.95], ["S", -3.84, -0.32, -0.17], ["S", 1.93, -3.2, -0.94], ["S", 3.87, -0.32, -0.17], ["Sb", 0.02, 1.4, 3.7], ["S", 0.01, -2.08, -3.69], ["Sb", -3.82, -2.35, 1.35]], "-2": [["Sb", -1.99, -0.8, -1.87], ["Sb", 2.03, -0.71, -1.9], ["Sb", 0.58, -2.92, 1.71], ["Sb", 0.0, 3.45, -0.52], ["S", 2.0, -1.07, 2.73], ["S", 0.03, 1.91, -3.06], ["S", -2.07, -0.99, 2.79], ["S", -1.88, 2.58, 1.89], ["S", 1.93, 2.62, 1.87], ["S", 1.92, -3.09, -1.19], ["S", -1.94, -3.13, -1.1], ["S", 3.87, -0.25, -0.23], ["S", -3.89, -0.19, -0.2], ["Sb", 0.04, 1.51, 3.65], ["S", -0.02, -1.98, -3.9], ["Sb", -3.84, -2.18, 1.64]]}}}, "notes": {"on all the methods": ["Charges from +2 to −2 were calculated, in a supercell of 60 atoms whose images lie 11.2 Å apart. There, at one mean-value k-point, away from Γ, VASP relaxed 110 defect structures with PBEsol, and then, with r²SCAN+rVV10, the best at each charge that the defect held. A relaxation stops, often at its first step in the second functional, once it is predicted to gain under 4 meV more in the first or 8 meV in the second (16 after its first step), and that gain is counted. One that runs out of steps may have up to 50 meV left. The size correction (after Kumagai and Oba) uses a static permittivity of 11 to 126 by axis. Of the structures in PBEsol, 32 began from random distortions on the reported site, at charges of +2, +1, 0 and −2. Where PBEsol left other forms near the best there, the lowest few were relaxed in r²SCAN+rVV10 too. Last, five in PBEsol began from the best structure of a nearby charge. That stage found no clearly lower state that is counted. Since the first supercell's size can decide between close structures, one more of them, at a charge of +2, was relaxed in r²SCAN+rVV10 in a larger one too. No clearly lower state came of that. Each of three sites of S had its own search through the charges. The numbers here are for the site S2, on which the defect costs least in r²SCAN+rVV10, to within 0.1 eV, in mid-gap.", "The levels on the other sites are only for information, and are from r²SCAN+rVV10's energies in the first supercell, counted from HSE06's valence-band top. On S3 it costs 0.09 eV more in mid-gap, and has (+2/0) at 0.40 eV; (0/−2) unsettled at 1.57 eV. On S1 it costs 0.15 eV more in mid-gap, and has (+2/0) at 0.29 eV; (0/−2) unsettled at 1.61 eV. So a lower state on another site may have been missed.", "An electron that might trap itself beside it wasn't sought.", "Only the nearest neighbours are listed, so longer bonds may be left out.", "An element's sites are numbered in the order in which the structure lists them.", "Every value leaves out spin–orbit coupling, which in r²SCAN+rVV10 narrows the host's gap by 0.06 eV (4%).", "The host was relaxed with its symmetry kept. On a coarser k-mesh that both codes took, VASP's gap with the supercell's PAW files differs from our DFT code's in HSE06 by −0.042 eV (−2.3%), and in DD-RSH-CAM by −0.082 eV (−4.5%). The conduction-band bottom is set by our DFT code's gap, so depths below it from VASP's cells would change by as much against VASP's own.", "DD-RSH-CAM's share of exact exchange comes from the electronic permittivity in r²SCAN, and wasn't made self-consistent. Fitted to the screening in the random-phase approximation on r²SCAN's bands, its inverse range is 1.24 Å⁻¹.", "The search can still miss a lower structure. In 91 settled defects of a random sample, twelve further random starting structures at each charge that they held lowered the least energy at some Fermi level by over 0.1 eV in 11, in r²SCAN's first supercell. The median of those falls was 0.4 eV (17% of the gap), and the largest 1.9 eV. Counting unstable charges too, 27 of 424 states fell by over 0.1 eV. This record's values include no such further random structures.", "To scale any error here, 0.1 eV is 5.5% of this crystal's gap in HSE06. The tests and other runs of ours that the methods' notes cite mostly used earlier builds of the programs."], "on r²SCAN+rVV10": ["Aligned by the mean electrostatic potential, HSE06's valence-band top lies 0.23 eV below r²SCAN+rVV10's, and its conduction-band bottom 0.15 eV above r²SCAN+rVV10's, whose gap is 1.45 eV with the supercell's settings. Unless it is said below, a deep level stays put while those edges move, so its depth changes by that edge's shift.", "With r²SCAN+rVV10, VASP also relaxed the states that are stable or nearly so in a larger supercell, of 120 atoms whose images lie 16.0 Å apart, and corrected them likewise. That changed their energies by −0.06 eV at +2, +0.04 eV at +1, 0.00 eV at 0 and −0.02 eV at −2. In that cell they and the perfect crystal were last relaxed with four k-points in place of one, which by itself changed their energies by up to 0.01 eV, except that a state with a trapped or a widely spread carrier kept one, and takes that change from a state without it. The results include those changes, while the structures and the relaxation that follows a capture are the first cell's. Any other charge takes the change of the nearest one that was repeated. Counting from the valence-band top, the first cell alone gave (+2/0) at 0.44 eV; (0/−2) unsettled at 1.54 eV.", "The level (+2/0) takes more than one electron at once (negative U), and there the charge +1 lies 0.48 eV higher. The level (0/−2) is where those two charges cross, but the charge −1 may be stable between them, since its hole might trap itself in so polar a crystal, and no distortion that would trap it was calculated. The charge of 0 may not be stable at all, since the state at a charge of −1 may lie lower.", "At a charge of 0, it has 3 Sb at 2.87 to 2.96 Å and 1 S at 3.46 Å, where S had 3 Sb at 2.53 to 2.68 Å and 1 S at 3.44 Å, and lies 0.3 Å off the site. At a charge of +2, it has 1 S at 2.50 Å and 1 Sb at 2.97 Å, where S had 3 Sb at 2.53 to 2.68 Å (of which 2 Sb are now 3.19 to 3.39 Å away), and lies 0.5 Å off the site. At a charge of −2, it has 3 Sb at 2.84 to 3.43 Å, where S had 3 Sb at 2.53 to 2.68 Å, and lies 0.3 Å off the site, and 2 Sb atoms have moved 0.8 to 1.0 Å off their sites.", "The following capture's numbers are only for information, and aren't settled, since a carrier has a wide orbital, which so small a cell confines. At a charge of +1 the defect can capture a hole from the valence-band top, which frees 0.96 eV. The atoms then move, by 9.7 amu^½ Å in mass-weighted distance. Any error in HSE06's gap passes into these energies. This capture is at the level (+2/+1), 0.96 eV above the valence-band top and 0.87 eV below the conduction-band bottom. That isn't among the levels above, since the state at a charge of +1 misses being stable by 0.48 eV where it comes nearest. In that state, with one unpaired electron, it has 3 Sb at 2.91 to 2.97 Å and 2 S at 3.46 to 3.51 Å, where S had 3 Sb at 2.53 to 2.68 Å and 2 S at 3.44 to 3.51 Å, and lies 0.3 Å off the site.", "These further numbers aren't settled. With a calculated band mass of 0.66 free-electron masses, a hydrogen-like model would bind the hole at a charge of −1 by roughly 0.016 eV.", "With the Fermi level less than 0.33 eV above the valence-band top, or less than 0.15 eV below the conduction-band bottom, its energy is below zero, so it would form until it had pushed the Fermi level back.", "The chemical potentials rest on energies at 0 K in r²SCAN+rVV10, by our DFT code, of the elements, the host and any competing phases, each relaxed within its symmetry and searched for lower magnetic states in small cells. Those phases were picked from lists of known and predicted crystals by earlier calculations and learned potentials' estimates, so one may have been missed. Unmeasured cells that seem to be only the host with a little of the guest weren't counted.", "The formation energy depends only on the difference between the two chemical potentials, and other pairs may give the same."], "on HSE06": ["Our DFT code then relaxed the perfect cell and four of the defect's structures in HSE06, on the same lattice but without dispersion forces. The perfect cell's atoms moved by up to 0.03 Å, which gained 0.14 eV, and the defect's structures were given the same moves beforehand. The valence-band top and the gap of 1.84 eV are HSE06's by our DFT code for the crystal's own cell, whose atoms were relaxed likewise, but on a k-mesh and with its symmetry kept. That widened the gap by 0.01 eV.", "At each structure's end our DFT code searched for a lower electronic state, with the net spin free. The atoms were held in that search, so it can miss a state that is lower only once they have moved. For the states that count it found none more than 0.03 eV lower.", "With r²SCAN+rVV10, VASP also relaxed the states that are stable or nearly so in a larger supercell, of 120 atoms whose images lie 16.0 Å apart, and corrected them likewise. That changed their energies by −0.06 eV at +2, +0.04 eV at +1, 0.00 eV at 0 and −0.02 eV at −2. In that cell they and the perfect crystal were last relaxed with four k-points in place of one, which by itself changed their energies by up to 0.01 eV, except that a state with a trapped or a widely spread carrier kept one, and takes that change from a state without it. HSE06 wasn't run in that cell, and its energies at those charges are given the same changes. Any other charge takes the change of the nearest one that was repeated.", "As the Fermi level rises through the gap, the defect's charge seems to go from +2 to 0, then −2. (+2/0) isn't settled, and came out 0.52 eV above the valence-band top and 1.32 eV below the conduction-band bottom. It takes more than one electron at once (negative U), and there the charge +1 lies 0.42 eV higher. (0/−2) isn't settled: at a charge of −1, its hole might trap itself in so polar a crystal, and no distortion that would trap it was calculated. Whatever that state's energy, the charges 0 and −2 cross 1.60 eV above the valence-band top and 0.24 eV below the conduction-band bottom. The charge of 0 may not be stable at all, since the state at a charge of −1 may lie lower.", "Counting from the valence-band top, the study from r²SCAN+rVV10's energies, in HSE06's gap of 1.83 eV on r²SCAN's structure, has (+2/0) at 0.48 eV; (0/−2) unsettled at 1.53 eV.", "At a charge of 0, it has 3 Sb at 2.81 to 2.92 Å, where S had 3 Sb at 2.50 to 2.66 Å, and lies 0.3 Å off the site. At a charge of +2, it has 1 S at 2.46 Å and 1 Sb at 2.92 Å, where S had 3 Sb at 2.50 to 2.66 Å (of which 2 Sb are now 3.25 to 3.42 Å away), and lies 0.6 Å off the site, and one S atom has moved 0.7 Å towards the defect's site. At a charge of −2, it has 3 Sb at 2.84 to 3.41 Å, where S had 3 Sb at 2.50 to 2.66 Å, and lies 0.3 Å off the site, and 2 Sb atoms have moved 0.9 to 1.0 Å off their sites.", "The defect's own relaxation in HSE06 gained 0.07 eV at +2, 0.02 eV at +1, 0.01 eV at 0 and 0.07 eV at −2.", "The following capture's numbers are only for information, and aren't settled, since one of its two states isn't counted as stable. At a charge of +1 the defect can capture a hole from the valence-band top, which frees 0.94 eV. The atoms then move, by 10.6 amu^½ Å in mass-weighted distance, and give 0.99 eV to phonons, which is more than that, so it gives off no light. Of that relaxation, 0.12 eV is the correction for the cell's size, mostly for the ions' polarisation beyond it. The motion and its forces are only those within the cell. By the forces that set off that motion, the phonons' mean energy is 5 meV, and so the Huang–Rhys factor is 203. The two states' parabolas cross 0.00 eV up, which is the classical barrier to capture without light. Any error in HSE06's gap passes into these energies. This capture is at the level (+2/+1), 0.94 eV above the valence-band top and 0.90 eV below the conduction-band bottom. That isn't among the levels above, since the state at a charge of +1 misses being stable by 0.42 eV where it comes nearest. In that state, with one unpaired electron, it has 3 Sb at 2.88 to 2.98 Å and 2 S at 3.47 Å, where S had 3 Sb at 2.50 to 2.66 Å and 2 S at 3.45 to 3.51 Å, and lies 0.3 Å off the site."], "on DD-RSH-CAM": ["Our DFT code then relaxed the perfect cell and four of the defect's structures in DD-RSH-CAM, on the same lattice but without dispersion forces. The perfect cell's atoms moved by up to 0.03 Å, which gained 0.10 eV, and the defect's structures were given the same moves beforehand. The valence-band top and the gap of 1.81 eV are DD-RSH-CAM's by our DFT code for the crystal's own cell, whose atoms were relaxed likewise, but on a k-mesh and with its symmetry kept. That widened the gap by 0.01 eV. DD-RSH-CAM's share of exact exchange falls from 100% at short range to 9% at long range, which is the inverse of the crystal's electronic permittivity, and is half way between at 0.4 Å.", "At each structure's end our DFT code searched for a lower electronic state, with the net spin free. The atoms were held in that search, so it can miss a state that is lower only once they have moved. For the states that count it found none more than 0.03 eV lower.", "With r²SCAN+rVV10, VASP also relaxed the states that are stable or nearly so in a larger supercell, of 120 atoms whose images lie 16.0 Å apart, and corrected them likewise. That changed their energies by −0.06 eV at +2, +0.04 eV at +1, 0.00 eV at 0 and −0.02 eV at −2. In that cell they and the perfect crystal were last relaxed with four k-points in place of one, which by itself changed their energies by up to 0.01 eV, except that a state with a trapped or a widely spread carrier kept one, and takes that change from a state without it. DD-RSH-CAM wasn't run in that cell, and its energies at those charges are given the same changes. Any other charge takes the change of the nearest one that was repeated.", "As the Fermi level rises through the gap, the defect's charge seems to go from +2 to 0, then −2. (+2/0) isn't settled, and came out 0.50 eV above the valence-band top and 1.31 eV below the conduction-band bottom. It takes more than one electron at once (negative U), and there the charge +1 lies 0.37 eV higher. (0/−2) isn't settled: at a charge of −1, its hole might trap itself in so polar a crystal, and no distortion that would trap it was calculated. Whatever that state's energy, the charges 0 and −2 cross 1.58 eV above the valence-band top and 0.23 eV below the conduction-band bottom. The charge of 0 may not be stable at all, since the state at a charge of −1 may lie lower.", "Counting from the valence-band top, the study from r²SCAN+rVV10's energies, in HSE06's gap of 1.8 eV, has (+2/0) at 0.48 eV; (0/−2) unsettled at 1.53 eV. That puts (+2/0) 1.35 eV below HSE06's conduction-band bottom.", "At a charge of 0, it has 3 Sb at 2.83 to 2.94 Å and 1 S at 3.45 Å, where S had 3 Sb at 2.50 to 2.67 Å and 1 S at 3.45 Å, and lies 0.3 Å off the site. At a charge of +2, it has 1 S at 2.45 Å and 1 Sb at 2.96 Å, where S had 3 Sb at 2.50 to 2.67 Å (of which 2 Sb are now 3.19 to 3.42 Å away), and lies 0.6 Å off the site, and one S atom has moved 0.7 Å towards the defect's site. At a charge of −2, it has 3 Sb at 2.86 to 3.41 Å, where S had 3 Sb at 2.50 to 2.67 Å, and lies 0.3 Å off the site, and 2 Sb atoms have moved 0.8 to 1.0 Å off their sites.", "The defect's own relaxation in DD-RSH-CAM gained 0.04 eV at +2, 0.02 eV at +1, 0.00 eV at 0 and 0.05 eV at −2.", "The following capture's numbers are only for information, and aren't settled, since one of its two states isn't counted as stable. At a charge of +2 the defect can capture an electron from the conduction-band bottom, which frees 0.94 eV. The atoms then move, by 9.9 amu^½ Å in mass-weighted distance, and give 1.06 eV to phonons, which is more than that, so it gives off no light. Of that relaxation, 0.11 eV is the correction for the cell's size, mostly for the ions' polarisation beyond it. The motion and its forces are only those within the cell. By the forces that set off that motion, the phonons' mean energy is 17 meV, and so the Huang–Rhys factor is 63. The two states' parabolas cross 0.00 eV up, which is the classical barrier to capture without light. Any error in DD-RSH-CAM's gap passes into these energies. This capture is at the level (+2/+1), 0.87 eV above the valence-band top and 0.94 eV below the conduction-band bottom. That isn't among the levels above, since the state at a charge of +1 misses being stable by 0.37 eV where it comes nearest. In that state, with one unpaired electron, it has 3 Sb at 2.89 to 2.99 Å and 2 S at 3.48 Å, where S had 3 Sb at 2.50 to 2.67 Å and 2 S at 3.45 to 3.51 Å, and lies 0.3 Å off the site."]}, "run_times": ["HSE06 single point, with a search for lower states, in our DFT code, 2 runs (60 atoms): 107 to 132 s each on 8 vCPUs (AMD EPYC).", "HSE06 relaxation, with a search for lower states, in our DFT code (60 atoms): 11 s on one H100.", "HSE06 band edges of the host in our DFT code, 2 runs (20 atoms): 21 to 49 s each on 16 vCPUs (AMD EPYC, Intel Xeon).", "HSE06 relaxation of the host's own cell in our DFT code (20 atoms): 162 s on 8 vCPUs (Intel Xeon).", "HSE06 relaxation, with a search for lower states, in our DFT code, 4 runs (60 atoms): 274 to 1,145 s each on 8 vCPUs (AMD EPYC, Intel Xeon).", "DD-RSH-CAM single point, with a search for lower states, in our DFT code, 2 runs (60 atoms): 189 to 754 s each on 8 vCPUs (AMD EPYC, Intel Xeon).", "DD-RSH-CAM relaxation, with a search for lower states, in our DFT code, 5 runs (60 atoms): 157 to 741 s each on 8 vCPUs (AMD EPYC).", "DD-RSH-CAM band edges of the host in our DFT code, 2 runs (20 atoms): 25 to 55 s each on 16 vCPUs (AMD EPYC, Intel Xeon).", "DD-RSH-CAM relaxation of the host's own cell in our DFT code (20 atoms): 129 s on 8 vCPUs (AMD EPYC).", "HSE06 single point of a reference in our DFT code, 2 runs (3 to 32 atoms): 22 to 44 s each on 8 vCPUs (AMD EPYC).", "r²SCAN+rVV10 single point, with a search for lower states, in our DFT code, 4 runs (60 atoms): 43 to 120 s each on 8 vCPUs (AMD EPYC, Intel Xeon).", "r²SCAN+rVV10 single point of a reference in our DFT code, 2 runs (3 to 32 atoms): 5 s each on 8 vCPUs (AMD EPYC)."]}